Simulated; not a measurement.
{"formula": "InAs", "space_group": "F-43m", "property": "point defect", "of": {"defect": "Mn on In's site"}, "method": {"name": "HSE06 supercell at one k-point, with the atoms relaxed from where r²SCAN+rVV10 left them after a search in PBEsol, and corrected for its size, with r²SCAN+rVV10's changes of energy in a larger supercell of 128 atoms", "program": "VASP 6.6.1, with our DFT code for the band gap and the permittivities, our DFT code for the step to the valence-band top, and pydefect 0.10.1 for the correction", "known_error": "Twelve levels of V to Ni in five semiconductors, none an oxide or halide, lay 0.2 eV too near the valence band on average and up to 0.75; those tests had no larger supercell and no relaxation in the hybrid. This method failed a later check on impurities in Ge, which was that check's only host with a gap under 1 eV. It missed 9 of 19 measured levels, and we allowed at most a fifth. With each missed one put at a band edge, it was off by 31% of the gap on average, and a guess of mid-gap by 24%. That leaves out 11 more, which it hadn't settled or hadn't been run for. This method failed a later check on 3d metals on a host atom's site, though it would have passed without the cases in Ge. It missed 10 of 29 measured levels, and we allowed at most a fifth. With each missed one put at a band edge, it was off by 22% of the gap on average, and a guess of mid-gap by 22%. That leaves out 16 more, which it hadn't settled or hadn't been run for. Of the 14 in hosts other than Ge it missed 1, and was off by 9%, against that guess's 22%. Any check of this hybrid's levels against measurement, here or in the notes, used r²SCAN's step from the supercell's highest filled level to the valence-band top. None was repeated with the hybrid's own step, which is used here. That step is calculated in our DFT code, and is taken to be the same in VASP."}, "notes": ["Charges from +4 to −2 were calculated, in a supercell of 54 atoms whose images lie 12.9 Å apart. There, at one mean-value k-point, away from Γ, VASP relaxed 35 defect structures with PBEsol, and then, with r²SCAN+rVV10, the best at each charge that the defect held. A relaxation stops, often at its first step in the second functional, once it is predicted to gain under 4 meV more in the first or 8 meV in the second, and that gain is counted. One that runs out of steps may have up to 50 meV left. The size correction (after Kumagai and Oba) uses a static permittivity of 14.9, from our DFT code's perturbation theory with r²SCAN. That functional gives this crystal a direct gap of only 0.15 eV, so the permittivity is a rough one, from a coarse k-mesh that avoids the points of high symmetry.", "Where Mn has a partly filled d or f shell, its levels are less sure, since its starting structures and spins come from semilocal functionals, and a hybrid too can misplace such a shell.", "Only the nearest neighbours are listed, so longer bonds may be left out."], "caution": "Some of these results are doubtful; see the notes after them.", "structure": {"cell": {"a": 6.082}, "sites": [["In", "4a", 0, 0, 0], ["As", "4c", 0.25, 0.25, 0.25]], "relaxed_in": "r²SCAN+rVV10", "starting_structure": "a measured one from the Crystallography Open Database"}, "values": {"host_band_gap_eV": 0.43, "stable_charges": [0, -1], "transition_levels": [{"charges": "0/-1", "above_valence_band_eV": null, "below_conduction_band_eV": null}]}, "ground_state": {"method": "r²SCAN+rVV10", "program": "our DFT code", "energy_above_hull_meV_per_atom": 0, "magnetic_order": "none"}, "notes_on_the_results": {"notes": ["VASP then relaxed the perfect cell and five of the defect's structures in HSE06, on the same lattice but without dispersion forces. The perfect cell's atoms hardly moved. The valence-band top is the perfect cell's highest level, moved by HSE06's own step from its k-point to the true top, and the gap of 0.4 eV is HSE06's by our DFT code. The step from the perfect cell's highest filled level to the valence-band top is 0.16 eV, by two HSE06 runs in our DFT code on r²SCAN+rVV10's structures: the perfect supercell at its one k-point, and the crystal's own cell on a k-mesh. Having only one k-point shifts that level, usually downwards through the exact exchange, and counting the step from it cancels that error.", "A carrier is widely spread in the hybrid. In so small a cell its exchange with itself and the size correction then make its level too deep, so that isn't settled. In our tests such acceptors came out 0.15 to 0.35 eV deeper than measured.", "With r²SCAN+rVV10, VASP also relaxed the states that are stable or nearly so in a larger supercell, of 128 atoms whose images lie 17.2 Å apart, and corrected them likewise. That changed their energies by −0.04 eV at +1, +0.07 eV at 0 and 0.00 eV at −1. HSE06 wasn't run in that cell, and its energies at those charges are given the same changes.", "As the Fermi level rises through the gap, the defect's charge goes from 0 to −1. (0/−1) isn't settled, and came out 0.14 eV above the valence-band top and 0.29 eV below the conduction-band bottom. No positive state was found to be stable in the gap (though the crossing (+1/0) lies only 0.18 eV inside the valence band).", "Counting from the valence-band top, the study from r²SCAN+rVV10's energies, in the same gap, has (0/−1) at 0.16 eV.", "At a charge of 0, with four unpaired electrons and 88% of the atoms' spin on one Mn, it has 4 As at 2.54 Å, where In had 4 As at 2.63 Å. At a charge of −1, with five unpaired electrons and 95% of the atoms' spin on one Mn, it has 4 As at 2.55 Å, where In had 4 As at 2.63 Å.", "In HSE06 some of the charge is in a band at a charge of +4, so that state is left out.", "The defect's own relaxation in HSE06 gained 0.04 eV at +1, 0.05 eV at 0 and 0.03 eV at −1. At a charge of 0 a carrier has a wide orbital, which in so small a cell gains up to 0.09 eV too much by exchange with itself, so it may be bound that much less.", "The functionals r²SCAN+rVV10, HSE06 and DD-RSH-CAM agree that this defect can turn negative (an acceptor level), and that it is stable at a charge of 0 and −1. A level counts here however deep it is, and needn't dope the crystal. Further charges may be stable in DD-RSH-CAM. No level has a value in two of them. These results aren't independent: each hybrid starts from r²SCAN+rVV10's structures and spins and tries no other charge, and r²SCAN+rVV10 takes HSE06's band edges.", "The remaining notes are on the crystal's structure and ground state.", "In r²SCAN+rVV10, a gap as narrow as this crystal's is often half the real one, or less."]}, "run_times": {"this_property": ["Our DFT code, r²SCAN single point, 2 runs (2 atoms): 2 s (6×6×6 k-mesh) and 6 s (9×9×9 k-mesh) on 4 vCPUs (AMD EPYC 9R45).", "Our DFT code, r²SCAN single point with band energies, 4 runs (2 atoms, 7×7×7 k-mesh): from 3 s (bands at 2 k-points) to 5 s (bands at 4 k-points) on 4 vCPUs, summing to 16 s.", "Our DFT code, HSE06 single point with band energies, 2 runs (2 atoms, 7×7×7 k-mesh): 5 s (bands at 1 k-point) and 17 s (bands at 2 k-points) on 16 vCPUs (AMD EPYC).", "Our DFT code, r²SCAN DFPT permittivity and Born charges with their ground state (2 atoms, 5×5×5 k-mesh): 16 s on 4 vCPUs (Intel Xeon Platinum 8488C).", "Our DFT code, r²SCAN DFPT Γ-point phonons with their ground state (2 atoms, 5×5×5 k-mesh): 31 s on 4 vCPUs (Intel Xeon Platinum 8259CL).", "pydefect, finite-size charge corrections, 42 runs: 2 to 4 s each on 4 vCPUs (AMD EPYC), summing to 1.8 min.", "Our DFT code, HSE06 single point of the perfect supercell for the step to the valence-band top (54 atoms, 1 k-point): 45 s on 16 vCPUs (Intel Xeon).", "Our DFT code, HSE06 single point with band edges for the step to the valence-band top (2 atoms, 392 k-points): 26 s on 16 vCPUs (Intel Xeon).", "Its runs, timed or not, include those on the perfect crystal, and the semilocal search for the defect's structures."]}}